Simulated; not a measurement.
{"formula": "YNi2Pt3", "space_group": "P6/mmm", "property": "magnetic ground state among collinear orders", "method": {"name": "r²SCAN", "program": "dft", "known_error": "On metals of V to Ni other than oxides and halides in our tests, it told rightly whether a magnet has a net moment or is an antiferromagnet in 82 of 96, made strong magnets' net moments 14% too large on average, and gave moments to 13 of 22 that have no magnetic order. Its competing phases and elements may have used any of our builds. Put on one zero, their energies agreed within 0.13 meV per atom in nine of ten, but about one magnetic run in fifty ended in another state."}, "notes": ["The values leave out spin–orbit coupling."], "caution": "Some of these results are doubtful; see the notes after them.", "structure": {"cell": {"a": 5.272, "c": 4.037}, "sites": [["Y", "1a", 0, 0, 0], ["Ni", "2c", "1/3", "2/3", 0], ["Pt", "3g", 0.5, 0, 0.5]], "relaxed_in": "r²SCAN", "starting_structure": "a calculated one from the Open Quantum Materials Database"}, "values": {"magnetic_order": "none", "kind_of_order_is_decided_in_this_method": false, "net_moment_μB_per_formula_unit": 0.0, "list_of_orders": [{"order": "parallel spins (0.3 μB on Ni)", "energy_meV_per_magnetic_atom": -5.0}, {"order": "parallel spins (0.1 μB on Ni)", "energy_meV_per_magnetic_atom": -2.1}, {"order": "spins opposed in all of the Ni–Ni pairs at 4.04 Å (0.3 μB on Ni)", "energy_meV_per_magnetic_atom": -1.4}, {"order": "no moments", "energy_meV_per_magnetic_atom": 0}]}, "ground_state": {"method": "r²SCAN", "program": "dft", "energy_above_hull_meV_per_atom": 65}, "notes_on_the_results": {"notes": ["By their coarse meshes of k-points, the list's energies can be several meV off.", "The magnetic order is undecided, since the lowest states are too close to rank with confidence. One of them has a net moment of 0.7 μB per formula unit, and the values are for another.", "This is the lowest state found from 11 collinear starts. The list's distances and energies, per Ni, are from rougher runs with fewer k-points, on the structure relaxed from parallel spins. The differences below zero are too small for those runs to tell, and the lowest had no final run."]}}